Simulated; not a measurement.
{"formula": "Rh2Ge", "space_group": "Fm-3m", "property": "Bader charges", "method": {"name": "r²SCAN, with Bader's analysis of the density", "program": "our DFT code", "known_error": "In our tests on over 100 crystals, our DFT code's and VASP's mean charges of an element differed by 0.01 e in the median, and by about 0.3 e at most, in perchlorates, where our DFT code's match a calculation with all the electrons."}, "notes": ["A Bader charge is not an oxidation state: in a salt it's usually smaller, and in an alloy it also counts how the atoms share the space.", "Our own script averages the atoms' charges, and gives any maximum of the density on a bond between two like atoms of a non-metal or metalloid to those atoms.", "Electrons between the atoms, as in an electride, count as an atom's unless the density has a maximum there."], "structure": {"cell": {"a": 5.702}, "sites": [["Rh", "8c", 0.25, 0.25, 0.25], ["Ge", "4a", 0, 0, 0]], "relaxed_in": "r²SCAN", "starting_structure": "a calculated one from the Alexandria database"}, "values": {"mean_charges_e": {"Rh": -0.27, "Ge": 0.54}, "mean_basin_volumes_Å3": {"Rh": 17.2, "Ge": 11.9}}, "ground_state": {"method": "r²SCAN", "program": "our DFT code", "energy_above_hull_meV_per_atom": 60, "magnetic_order": "none"}, "notes_on_the_results": {"notes": ["The remaining notes are on the crystal's structure and ground state.", "The crystal lies 60 meV per atom above another structure of this formula, a measured one (COD 9009208) in space group Pnma."]}, "run_times": {"this_property": ["Our DFT code, r²SCAN single point with Bader charges (3 atoms, 17×17×17 k-mesh): 12 s on 4 vCPUs (Intel Xeon)."]}}